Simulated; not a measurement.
{"formula": "YBi2MnO6", "space_group": "P1", "property": "refractive index and optical absorption", "method": {"name": "r²SCAN+U by independent particles, moved to HSE06's gap, without excitons, local fields, phonons or spin–orbit coupling", "program": "dft", "known_error": "We have no test on magnets, and in our tests on 54 other crystals with direct gaps over 1.2 eV, it missed the refractive index measured below the gap by 3% on average."}, "notes": ["In a magnet one shift for all transitions is crude, and those within an ion's own shell, which colour many such crystals, are missing. If p, d or f levels of Bi form a band edge, spin–orbit coupling mixes them, which can brighten a weak or forbidden transition, though not one that parity forbids, and can shrink the spread between polarisations.", "Spin–orbit coupling, which is left out, narrows the band gap by an estimated 0.06 eV, and may move the onsets by as much.", "The onsets share the error of HSE06's gap. In our tests on 44 magnetic insulators of 3d metals, HSE06 missed the measured gap, mostly an edge of absorption, by 0.7 eV on average, and was usually too wide.", "Coordinates of k are in the reciprocal axes of the conventional cell.", "The remaining notes are on the crystal's structure and ground state.", "In our tests on oxides, the gap in r²SCAN with a U missed measured ones by 0.5 eV on average, and was about as often too wide as too narrow.", "r²SCAN+U can choose the wrong magnetic order, or give one to a crystal that really has none."], "caution": "The crystal's structure or ground state is in some doubt; see the notes after the results.", "structure": {"cell": {"a": 5.543, "b": 5.789, "c": 6.037, "alpha": 118.32, "beta": 117.33, "gamma": 90.26}, "sites": [["Y", "1a", 0, 0, 0], ["Bi", "1a", 0.2503, 0.829, 0.549], ["Bi", "1a", 0.7973, 0.3465, 0.5756], ["Mn", "1a", 0.4947, 0.465, 0.9579], ["O", "1a", 0.1418, 0.157, 0.46], ["O", "1a", 0.1974, 0.6372, 0.9675], ["O", "1a", 0.3363, 0.1717, 0.9736], ["O", "1a", 0.6321, 0.6754, 0.8476], ["O", "1a", 0.7343, 0.2431, 0.8763], ["O", "1a", 0.8411, 0.6943, 0.4867]], "relaxed_in": "r²SCAN+U (U = 1.7 eV on Mn)", "starting_structure": "a calculated one from the Alexandria database"}, "values": {"refractive_index_at_long_wavelengths": 2.22, "electronic_permittivity": 4.93, "refractive_index_at_589_nm": 2.3, "refractive_index_at_589_nm_by_polarisation": {"at 53° from c": 2.19, "at 31° from b": 2.34, "at 32° from a": 2.36}, "birefringence_at_long_wavelengths": 0.151, "birefringence_at_589_nm": 0.174, "abbe_number": 21, "onset_of_direct_absorption_at_1_per_μm_eV": 3.44, "onset_above_band_gap_eV": 0.33, "onset_of_direct_absorption_at_10_per_μm_eV": 4.51, "direct_absorption_at_589_nm_per_μm": 0, "efficiency_of_an_ideal_solar_cell_0.5_μm_thick_by_direct_absorption_percent": 1.5}, "ground_state": {"method": "r²SCAN+U", "program": "dft", "energy_above_hull_meV_per_atom": 90, "magnetic_order": "ferromagnetic", "kind_of_order_is_decided_in_this_method": false}, "notes_on_the_results": {"notes": ["Every transition is moved up by 1.23 eV, which makes the least direct gap 3.32 eV, as in HSE06. The band gap in HSE06 is 3.10 eV, and without phonons nothing is absorbed between the two.", "The transition across r²SCAN+U's least direct gap, at a point near k = (0.47, 0.32, −0.16), is weak: its Kane energy 2|p|²/m is 0.10 eV, as a mean over polarisations. The first transition at that point whose mean Kane energy is 1 eV or more lies 1.90 eV higher.", "Some polarisation reaches 1 per μm at 3.33 eV, and at 3.60 eV all of them do, a spread of 0.26 eV. The first polarisation lies at 53° from a and the last at 32° from c, 87° apart.", "Up to 10 eV, the mean ε₂, smoothed by 0.1 eV, has peaks of 0.88 at 3.9 eV and 7.6 at 7.0 eV.", "Sunlight (AM1.5G) offers 1.3 mA/cm² above the band gap of 3.10 eV, of which a film 500 nm thick on a mirror, with no reflection at its front, absorbs 0.6 by direct transitions. With only the radiative loss of a perfect absorber with that gap, a film's efficiency would be 1.5%.", "The remaining notes are on the crystal's structure and ground state.", "The magnetic order is undecided, since the lowest states are too close to rank with confidence.", "The gap depends on the order: in r²SCAN+U and on the same k-points, another state, with opposed spins and no net moment, has a gap that is 0.08 eV wider."]}, "run_times": {"this_property": ["HSE06 single point with band energies (10 atoms, 60 k-points, bands at 9 k-points, spin-polarised): 33 s on 16 vCPUs (AMD EPYC).", "r²SCAN+U single point with independent-particle optics (10 atoms, 288 k-points, 90 bands, k·p interpolation between the k-points, spin-polarised): 84 s on 16 vCPUs (AMD EPYC).", "r²SCAN+U single point with independent-particle optics (10 atoms, 288 k-points, 1 k-point for the optics, 25 empty bands, spin-polarised): 65 s on 16 vCPUs (AMD EPYC).", "Together these used 49 vCPU-minutes."]}}